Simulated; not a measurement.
{"formula": "Ag3WO3F3", "space_group": "R3", "property": "Seebeck coefficient against doping and temperature", "of": {"carriers": "electrons"}, "method": {"name": "Boltzmann equation at a constant relaxation time, on HSE06's bands with spin–orbit coupling, as our own script fitted them to its levels and r²SCAN's", "program": "The DFT code and BoltzTraP2 26.3.1", "known_error": "In our only tests with gaps over 1 eV in r²SCAN, on three oxides and TiCoSb, whose gaps reach 2.2 eV, it fell short of all 14 measured coefficients, typically by a third."}, "notes": ["BoltzTraP2 interpolated the bands from 246 k-points that symmetry leaves distinct, and misses further points near the edges by about 1 meV.", "Each mass is that of one parabolic band with as many electrons and the same conductivity or Seebeck coefficient.", "The values without an axis are for grains of all orientations side by side.", "While one sign of carrier conducts, the coefficient depends on how the relaxation time changes with energy, and not on its length. The second set of values has scattering in proportion to the density of states, which in doped crystals missed measurements by more, nearly always falling short, and sometimes had the wrong sign.", "The highest power factor is sought among the dopings of 10¹⁷ to 10²¹ per cm³ that give the coefficient the carriers' own sign, and leave the Fermi level within 0.5 eV of the gap.", "Doping only moves the Fermi level in the static crystal's bands, which is crude at 10²¹ per cm³. Phonon drag and polarons are left out, and whether the crystal can be so doped or so heated isn't calculated.", "The remaining notes are on the crystal's structure and ground state.", "r²SCAN puts Cu's and Ag's filled d levels too high, so such a compound's gap is typically 0.8 to 1.5 eV too narrow, and can close."], "caution": "The crystal's structure or ground state is in some doubt; see the notes after the results.", "structure": {"cell": {"a": 5.949, "c": 13.728}, "sites": [["Ag", "3a", 0, 0, 0], ["Ag", "3a", 0, 0, 0.2253], ["Ag", "3a", 0, 0, 0.4865], ["W", "3a", 0, 0, 0.7554], ["O", "9b", 0.0261, 0.2817, 0.8123], ["F", "9b", 0.0957, 0.6925, 0.3183]], "relaxed_in": "r²SCAN", "starting_structure": "a calculated one, made by putting other elements into a structure from the Materials Project or the Crystallography Open Database and relaxing it with the learned potential PET-OMat"}, "values": {"net_doping_per_cm3": [1e+18, 1e+19, 1e+20, 1e+21], "seebeck_coefficient_microvolt_per_K": {"300 K": [-447, -254, -93, -25], "600 K": [-539, -343, -160, -49], "900 K": [-595, -398, -209, -71]}, "seebeck_coefficient_with_scattering_by_density_of_states_microvolt_per_K": {"300 K": [-396, -206, -62, -4], "600 K": [-487, -291, -115, -11], "900 K": [-538, -341, -155, -23]}, "seebeck_coefficient_by_axis_microvolt_per_K": {"a": {"300 K": [-448, -254, -94, -26], "600 K": [-541, -344, -162, -53], "900 K": [-597, -400, -211, -76]}, "c": {"300 K": [-445, -251, -90, -13], "600 K": [-532, -336, -152, -24], "900 K": [-581, -384, -193, -36]}}, "conductivity_over_relaxation_time_1e18_per_ohm_m_s": {"300 K": [0.043, 0.43, 4.1, 33], "600 K": [0.041, 0.41, 4.0, 32], "900 K": [0.039, 0.39, 3.8, 31]}, "conductivity_over_relaxation_time_by_axis_1e18_per_ohm_m_s": {"a": {"300 K": [0.054, 0.53, 5.2, 43], "600 K": [0.052, 0.52, 5.1, 43], "900 K": [0.05, 0.5, 4.9, 42]}, "c": {"300 K": [0.021, 0.21, 2.0, 12], "600 K": [0.02, 0.19, 1.8, 11], "900 K": [0.018, 0.18, 1.7, 10]}}, "fermi_level_above_the_conduction_band_bottom_eV": {"300 K": [-0.07, 0.0, 0.1, 0.44], "600 K": [-0.19, -0.07, 0.08, 0.43], "900 K": [-0.34, -0.16, 0.04, 0.42]}, "conductivity_mass_in_electron_masses": {"300 K": [0.66, 0.66, 0.69, 0.86], "600 K": [0.69, 0.69, 0.71, 0.87], "900 K": [0.72, 0.72, 0.74, 0.9]}, "seebeck_mass_in_electron_masses": {"300 K": [0.7, 0.7, 0.71, 0.83], "600 K": [0.71, 0.71, 0.73, 0.83], "900 K": [0.73, 0.73, 0.74, 0.82]}, "highest_power_factor_over_relaxation_time_1e10_W_per_m_K2_s": {"300 K": 3.8, "600 K": 10, "900 K": 19}, "doping_at_that_power_factor_per_cm3": {"300 K": 5e+19, "600 K": 2e+20, "900 K": 3e+20}, "seebeck_coefficient_at_that_power_factor_microvolt_per_K": {"300 K": -129, "600 K": -132, "900 K": -134}, "gap_of_these_bands_eV": 3.13}, "ground_state": {"method": "r²SCAN", "program": "dft", "energy_above_hull_meV_per_atom": 0, "magnetic_order": "none"}, "notes_on_the_results": {"notes": ["The bands are r²SCAN's, corrected by a fit to HSE06's own levels at 38 k-points. Near the edges the fit misses a point that is left out of it by about 2 meV, on average.", "The bands have a gap of 3.13 eV, against a gap of 1.88 eV in r²SCAN with spin–orbit coupling.", "Within 0.3 eV of their bottom, the conduction bands have minima at Γ (one valley).", "The remaining notes are on the crystal's structure and ground state.", "The crystal's relaxation moved far from the starting structure."]}, "run_times": {"this_property": ["r²SCAN+SOC single point with band energies, 5 runs (10 atoms, 4×4×4 k-mesh): from 8 s (bands at 8 k-points) to 22 s (bands at 91 k-points) on 16 vCPUs (AMD EPYC), summing to 76 s.", "r²SCAN+SOC single point with band energies (10 atoms, 4×4×4 k-mesh, bands at 6 k-points): 17 s on 4 vCPUs (AMD EPYC).", "Gaussian-process model of a hybrid's correction to the bands, 3 runs: 1 to 2 s each on 4 vCPUs (AMD EPYC), summing to 4 s.", "HSE06+SOC single point with band energies, 2 runs (10 atoms, 3×3×3 k-mesh, light settings): 81 s (bands at 14 k-points) and 2.0 min (bands at 18 k-points) on 16 vCPUs (AMD EPYC).", "BoltzTraP2, band interpolation and Boltzmann transport (10 atoms, 16 bands, 246 irreducible k-points): 7 s on 4 vCPUs (AMD EPYC).", "BoltzTraP2, band interpolation and search for valleys (10 atoms, 16 bands, 246 irreducible k-points): 3 s on 4 vCPUs (AMD EPYC).", "Together these used 76 vCPU-minutes."]}}